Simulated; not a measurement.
{"formula": "KUBr6", "space_group": "Cc", "property": "orbital make-up of the electronic states", "method": {"name": "r²SCAN+rVV10, with Löwdin's projections of the states", "program": "our DFT code", "known_error": "In our tests on 61 crystals, our DFT code and VASP agreed within 0.05 eV on a centre and 1 point on a share nine times in ten, but another choice of orbitals often changes a share by 10 to 60% of itself, and typically moves a centre by 0.1 eV, or by 0.3 for an early metal's d and 0.7 for a metal's p."}, "notes": ["Our DFT code projects the states on free atoms' orbitals, made orthogonal by Löwdin's method, and our own script averages over energy, so counts and shares are approximate.", "A shell's centre is the mean energy of the middle 80% of its filled states, over all its element's atoms, and its marks are the means around their 10% and 90% points. Its count includes its share of the bonds, so a formally empty shell has one too.", "Energies are from the valence-band top, and states are counted down to −12 eV, or −17 for K 3p, U 6d and Br 4p. A shell may have gaps between its marks, so its centre is a mean and needn't be a level. Weight in a distant band can pull a mark far out, and the centre too.", "In reality the 5f states of U are much changed by spin–orbit coupling and by correlation, which are left out, so their figures are only a rough guide.", "The shares of the highest filled and the lowest empty state are means over any states that are degenerate with them. Those within 0.3 eV can differ, since a flatter band nearby can outweigh that state.", "The rest of the states lies in shells that aren't named, such as most elements' outer s, or in no orbital, as between the atoms. Most metals' empty p shells aren't projected on, so their neighbours' counts and shares take in part of that weight.", "The d shell of U is wide enough to take in part of the neighbours' states, so its weight in the filled states can be too high.", "These states are calculated without spin–orbit coupling, which would split Br 4p.", "The remaining notes are on the crystal's structure and ground state.", "A partly filled 5f shell has several states in r²SCAN, and a calculation can end in one that is up to 0.1 eV per atom above the lowest, with another gap and another ranking of the magnetic orders.", "The ground state's moments on uranium are the spins alone, without the orbital moments that spin–orbit coupling brings. The real moments on uranium, and their order, may be quite different, or they may vanish.", "r²SCAN puts the filled 5f levels of uranium too high and the empty ones too low, so the real gap may be much wider than r²SCAN's, as it was by 1.5 to 2 eV in our tests of three dioxides.", "With spin–orbit coupling a gap in r²SCAN+rVV10 is usually too narrow, so it needn't be nearer the real one than the gap without.", "r²SCAN+rVV10 can choose the wrong magnetic order, or give one to a crystal that really has none."], "caution": "The crystal's structure or ground state is in some doubt; see the notes after the results.", "values": {"filled_shells": {"K 3p": {"electrons_per_atom": 6.0, "centre_eV": -12.44, "lower_mark_eV": -12.5, "upper_mark_eV": -12.4}, "U 6d": {"electrons_per_atom": 2.5, "centre_eV": null, "lower_mark_eV": null, "upper_mark_eV": -1.9}, "U 5f": {"electrons_per_atom": 2.8, "centre_eV": -0.89, "lower_mark_eV": -1.8, "upper_mark_eV": 0.0}, "Br 4p": {"electrons_per_atom": 5.2, "centre_eV": -1.69, "lower_mark_eV": -2.9, "upper_mark_eV": -0.7}}, "shares_within_0.3_eV_of_the_valence_band_top_percent": {"U 5f": 99, "Br 4p": 1}, "shares_within_0.3_eV_of_the_conduction_band_bottom_percent": {"U 5f": 73, "Br 4p": 25, "the rest": 2}, "shares_of_the_highest_filled_state_percent": {"U 5f": 98, "Br 4p": 1}, "shares_of_the_lowest_empty_state_percent": {"U 5f": 78, "Br 4p": 20, "the rest": 3}}, "structure": {"cell": {"a": 7.504, "b": 12.882, "c": 12.673, "beta": 103.12}, "sites": [["K", "4a", 0, 0.0931, 0], ["U", "4a", 0.0315, 0.4266, 0.0923], ["Br", "4a", 0.0587, 0.4023, 0.4754], ["Br", "4a", 0.2025, 0.3166, 0.9632], ["Br", "4a", 0.2085, 0.1202, 0.459], ["Br", "4a", 0.3612, 0.4671, 0.2256], ["Br", "4a", 0.3586, 0.0451, 0.2099], ["Br", "4a", 0.4885, 0.2428, 0.706]], "relaxed_in": "r²SCAN+rVV10", "starting_structure": "a guess, made by putting other elements into another crystal's structure, and relaxing or resizing it with learned potentials"}, "ground_state": {"method": "r²SCAN+rVV10", "program": "our DFT code", "energy_above_hull_meV_per_atom": 0, "magnetic_order": "antiferromagnetic"}, "notes_on_the_results": {"notes": ["Part of U 6d lies far down, among the s bands, which pull its lower mark down to −14.0 eV, and can pull its centre too, which comes out at −4.29 eV, so neither is given as a value.", "The highest energy at which K 3p holds most of the states is −12.39 eV, and the next band begins 9.05 eV above that.", "The remaining notes are on the crystal's structure and ground state.", "The crystal's relaxation moved far from the starting structure.", "The crystal's strongest bonds, judged by their lengths, formed layers before its relaxation, and now form a three-dimensional network."]}, "run_times": {"this_property": ["Our DFT code, r²SCAN+rVV10 single point with density of states (32 atoms, 36 k-points, 200-point k-mesh for the density of states, spin-polarised): 11 min on 16 vCPUs (Intel Xeon)."]}}